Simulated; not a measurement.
{"formula": "Ba5As4", "space_group": "Cmce", "property": "electric field gradients and quadrupole couplings", "method": {"name": "r²SCAN+rVV10", "program": "dft", "known_error": "In our tests on 74 crystals, 83 quadrupole couplings of various elements lay typically 10% from the measured ones, and within 25% four times in five, though small ones can be far off."}, "notes": ["The gradients are for atoms at rest. Vzz is the tensor's principal value of largest size. A coupling is the size of eQVzz/h, for the isotope's tabulated quadrupole moment Q (Stone, IAEA, INDC(NDS)-0833, 2021). A site's number counts its element's sites in the structure's order."], "caution": "The crystal's structure or ground state is in some doubt; see the notes after the results.", "structure": {"cell": {"a": 16.849, "b": 8.544, "c": 8.618}, "sites": [["Ba", "4a", 0, 0, 0], ["Ba", "16g", 0.1469, 0.1689, 0.3357], ["As", "8d", 0.198, 0, 0], ["As", "8f", 0, 0.1051, 0.6042]], "relaxed_in": "r²SCAN+rVV10", "starting_structure": "a guess, made by putting other elements into another crystal's structure, and relaxing or resizing it with learned potentials"}, "values": {"sites": {"Ba1": {"Vzz_1e21_V_per_m2": -11.1, "asymmetry": 0.16, "isotope": "137Ba", "quadrupole_coupling_size_MHz": 63.3, "highest_NQR_line_MHz": 31.8}, "Ba2": {"Vzz_1e21_V_per_m2": -12.0, "asymmetry": 0.21, "isotope": "137Ba", "quadrupole_coupling_size_MHz": 68.4, "highest_NQR_line_MHz": 34.5}, "As1": {"Vzz_1e21_V_per_m2": 1.57, "asymmetry": 0.36, "Vzz_axis": "at 36° to its shortest bond (to Ba)", "isotope": "75As", "quadrupole_coupling_size_MHz": 11.8, "highest_NQR_line_MHz": 6.03}, "As2": {"Vzz_1e21_V_per_m2": 30.5, "asymmetry": 0.04, "Vzz_axis": "towards a neighbouring As", "isotope": "75As", "quadrupole_coupling_size_MHz": 229, "highest_NQR_line_MHz": 115}}}, "ground_state": {"method": "r²SCAN+rVV10", "program": "dft", "energy_above_hull_meV_per_atom": 0, "magnetic_order": "none"}, "notes_on_the_results": {"notes": ["By Löwdin's projections, As1's p orbital along the axis of Vzz holds 1.33 electrons, and the two across it 1.34 each on average; As2's p orbital along the axis of Vzz holds 0.94 electrons, and the two across it 1.43 each on average. These counts move charge from anions to cations, so they compare only between sites with like neighbours, and to about 0.03 electron. In our tests such counts followed large changes of a gradient, but not always those of about 10%.", "The remaining notes are on the crystal's structure and ground state.", "The crystal's relaxation began in space group Pnma with 36 atoms in the primitive cell, and ended within 0.03 Å of the higher symmetry of space group Cmce.", "At its size, the gap in r²SCAN+rVV10 is typically 20 to 40% too narrow, by our tests, and can be under half the real one."]}, "run_times": {"this_property": ["r²SCAN+rVV10 single point with electric field gradients (18 atoms, 72 k-points): 15 s on 16 vCPUs (AMD EPYC).", "r²SCAN+rVV10 single point (18 atoms, 72 k-points): 35 s on 16 vCPUs (Intel Xeon).", "Together these used 13 vCPU-minutes."]}}